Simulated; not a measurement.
{"formula": "Yb2CdSe4", "space_group": "Fd-3m", "property": "electric field gradients and quadrupole couplings", "method": {"name": "r²SCAN+rVV10", "program": "dft", "known_error": "These runs use the DFT code's usual PAW data, as the ground state did."}, "notes": ["The gradients are for atoms at rest. Vzz is the tensor's principal value of largest size.", "Spin–orbit coupling is left out, which can move the gradients at and beside Yb. In our tests it moved some heavy elements' by next to nothing, and Bi's in Bi₂Se₃ by over half.", "The gradients are those of the magnetic state, whose order, uneven filling of the orbitals or slight distortion can give a site a gradient or an asymmetry that the structure's symmetry forbids. Where it makes a site's atoms differ, the largest is given.", "The remaining notes are on the crystal's structure and ground state.", "r²SCAN binds trivalent Yb too weakly, by about 0.6 eV for each Yb atom beyond its usual error, and divalent YbCl₂ by 0.4, in our tests against measurement. It also puts Yb's filled 4f levels too high, which narrows the gap of a compound of divalent Yb or closes it.", "r²SCAN+rVV10 can give a metal moments that are too large, or that the real one lacks, and can choose the wrong order."], "caution": "Some of these results are doubtful; see the notes after them.", "structure": {"origin_choice": 2, "cell": {"a": 11.569}, "sites": [["Yb", "16c", 0, 0, 0], ["Cd", "8b", 0.375, 0.375, 0.375], ["Se", "32e", 0.2433, 0.2433, 0.2433]], "relaxed_in": "r²SCAN+rVV10", "starting_structure": "a measured one from the Crystallography Open Database"}, "values": {"sites": {"Yb": {"Vzz_1e21_V_per_m2": null}, "Cd": {"Vzz_1e21_V_per_m2": 0.75, "asymmetry": 0.02}, "Se": {"Vzz_1e21_V_per_m2": 11.3, "asymmetry": 0.1, "Vzz_axis": "towards a neighbouring Cd"}}}, "ground_state": {"method": "r²SCAN+rVV10", "program": "dft", "energy_above_hull_meV_per_atom": 66, "magnetic_order": "antiferromagnetic", "kind_of_order_is_decided_in_this_method": false}, "notes_on_the_results": {"notes": ["In 10²¹ V/m², Vzz comes out as −4.64 (asymmetry 0.71) at Yb. That isn't given as a value, since the f shell may be partly filled, and this calculation can't be relied on for which of its orbitals are filled.", "Among the atoms of Se, Vzz lies along 8 different directions.", "At Cd, a coarser mesh of k-points may change the gradient by up to a quarter, or by 0.04 × 10²¹ V/m² where it is small.", "The remaining notes are on the crystal's structure and ground state.", "The magnetic order is undecided, since the lowest states are too close to rank with confidence.", "In its magnetic order, a distortion shifts atoms by up to 0.01 Å, which is averaged out in the structure that is given.", "With an open 4f shell on Yb, the crystal may really have a gap: in our tests r²SCAN left none in NaYbS₂, to which HSE06 gave 2.2 eV.", "Spin–orbit coupling takes the ground state's density of states at the Fermi level from 0.52 to 0.86 per eV per atom. So large a change may come from a sharp peak, and is then unreliable."]}, "run_times": {"this_property": ["r²SCAN+rVV10 single point with electric field gradients (28 atoms, 150 k-points, spin-polarised): 6.2 min on 16 vCPUs (Intel Xeon).", "r²SCAN+rVV10 single point with electric field gradients on a coarser k-mesh as a check (28 atoms, 64 k-points, spin-polarised): 2.4 min on 16 vCPUs (Intel Xeon).", "Together these used 2.3 vCPU-hours."]}}